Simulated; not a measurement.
{"formula": "AgPdGaF6", "space_group": "P4_2nm", "property": "effective masses", "method": {"name": "r²SCAN without spin–orbit coupling or phonons, as the bare bands' conductivity masses, averaged over each edge's carriers at 300 K", "program": "The DFT code and BoltzTraP2 26.3.1"}, "notes": ["A carrier's mass is the harmonic mean over directions.", "The distance to the next band is the least at one k-point, among the states within 0.1 eV of the edge.", "The masses are averaged over magnetic domains.", "The moments are held in their order, which a real crystal may have lost at 300 K. Another order, even of nearly the same energy, can halve or double a heavy mass.", "Values are capped at 50 mₑ. A heavier mass is only rough, and the interpolation's noise can make it far too light.", "The remaining notes are on the crystal's structure and ground state.", "r²SCAN can choose the wrong magnetic order, or give one to a crystal that really has none."], "caution": "Some of these results are doubtful; see the notes after them.", "structure": {"cell": {"a": 5.027, "c": 9.797}, "sites": [["Ag", "2a", 0, 0, 0], ["Pd", "2a", 0, 0, 0.3255], ["Ga", "2a", 0, 0, 0.6639], ["F", "4c", 0.1726, 0.1726, 0.5134], ["F", "4c", 0.1943, 0.1943, 0.798], ["F", "4c", 0.2345, 0.2345, 0.1752]], "relaxed_in": "r²SCAN", "starting_structure": "a calculated one from the Alexandria database"}, "values": {"electron_mass_mₑ": 47, "electron_masses_by_direction_mₑ": {"in the ab plane": "over 50", "along c": 32}, "electron_density_of_states_mass_mₑ": 24, "effective_density_of_conduction_states_at_300_K_per_cm3": 2.9e+21, "distance_to_the_next_conduction_band_of_its_spin_eV": 0.0, "hole_mass_mₑ": 6.6, "hole_masses_by_direction_mₑ": {"in the ab plane": 4.5, "along c": "over 50"}, "hole_density_of_states_mass_mₑ": 20, "effective_density_of_valence_states_at_300_K_per_cm3": 2.2e+21, "distance_to_the_next_valence_band_of_its_spin_eV": 0.0}, "ground_state": {"method": "r²SCAN", "program": "dft", "energy_above_hull_meV_per_atom": 54, "magnetic_order": "antiferromagnetic"}, "notes_on_the_results": {"notes": ["Electrons: 61 mₑ in the ab plane and 31.7 along c, with a harmonic mean of 46.7. Their density-of-states mass, with all bands and valleys, is 23.7 mₑ. At the edge's own wavevector, the next band of its spin lies 0.01 eV higher. Among the states within 0.1 eV of the edge, that vertical distance falls to zero.", "Holes: 4.47 mₑ in the ab plane and 250 along c, with a harmonic mean of 6.64. Their density-of-states mass, with all bands and valleys, is 19.6 mₑ. At the edge's own wavevector, the next band of its spin lies 0.01 eV lower. Among the states within 0.1 eV of the edge, that vertical distance falls to zero.", "The gap of these bands, 1.06 eV, is well under HSE06's, 2.63, so their edges may be other states than the real ones, or have other shapes.", "The magnetic cell is twice as large as the crystal's primitive cell. That folds the bands, so the next band can be the same one, brought from another wavevector.", "The remaining notes are on the crystal's structure and ground state.", "Without a U, the gap in r²SCAN of a compound with moments on an open d shell can be several times too narrow."], "on_the_method": {"known_error": "We have no test on magnets or on bands as narrow as its electrons' and holes', whose masses depend strongly on the functional, and whose real carriers often hop as small polarons."}}, "run_times": {"this_property": ["r²SCAN single point with band energies, 8 runs (36 atoms, 96 k-points, spin-polarised): from 40 s (bands at 2 k-points) to 6.1 min (bands at 262 k-points) on 16 vCPUs (AMD EPYC), summing to 28 min.", "BoltzTraP2, band interpolation and Boltzmann transport (36 atoms, 24 bands, 528 irreducible k-points): 8 s on 4 vCPUs (AMD EPYC).", "Together these used 7.4 vCPU-hours."]}}